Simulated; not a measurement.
{"title": "SiH₃Cl(g) → SiH₃* + Cl*, at two bonded surface atoms (bare Ge and bare Ge) on otherwise H-covered Ge(110)", "sort": "dissociative adsorption", "process": "epitaxy on Ge from the vapour, or its doping, pretreatment or contamination", "equation": "SiH₃Cl(g) → SiH₃* + Cl*", "surface": "H-covered Ge(110): unreconstructed. Each dangling bond bears H, except at the reacting site. The site is two bonded surface atoms (Ge and Ge), which are bare. What it costs to uncover a site isn't counted. In the equation, * marks a group on the surface.", "molecules": ["chlorosilane"], "series": [{"series": "dissociative adsorption, as the reaction changes (crystal: Ge; face: (110); cover of the other sites: H; at two bonded surface atoms (bare Ge and bare Ge))", "what_changes": "the reaction", "here": "SiH₃Cl(g) → SiH₃* + Cl*"}, {"series": "dissociative adsorption, as the crystal changes (reaction: SiH₃Cl(g) → SiH₃* + Cl*; face: (110); cover of the other sites: H; site: two bonded surface atoms)", "what_changes": "the crystal", "here": "Ge, at two bonded surface atoms (bare Ge and bare Ge)"}, {"series": "dissociative adsorption, as the face changes (reaction: SiH₃Cl(g) → SiH₃* + Cl*; crystal: Ge; cover of the other sites: H)", "what_changes": "the face", "here": "(110), at two bonded surface atoms (bare Ge and bare Ge)"}], "method": {"slab": "The slab has 5 atomic layers, and was built at the bulk's r²SCAN+rVV10 lattice constants. Its lowest layer is held, as is the underside's ending of H. The top's reconstruction and cover were chosen, and weren't tested against others. For this record DFT relaxed all but the 24 held atoms of the slab's 82 (Ge₆₀H₂₂), in a periodic cell of 12.00 by 11.31 Å at 90° (1.36 nm²) that is 27.5 Å high.", "dft": "Plane-wave PAW DFT in our DFT code, with a cutoff of 510 eV (around which the plane waves fade out), a 2×2 mesh of k-points shifted from Γ by 0.5 and 0.5 of a step, Gaussian smearing of 0.02 eV and a dipole correction. Each gas is one molecule in a box, at the same cutoff. Structures were converged on r²SCAN+rVV10's own forces, to 0.03 eV/Å unless a doubt says otherwise, by our optimiser, in which a learned potential only chooses the next point. Each energy is then a single point with a search for lower electronic states, magnetic ones included. The values in HSE06-D3(BJ), rev-vdW-DF2 and RPBE are such single points on r²SCAN+rVV10's structures, and not those methods' own minima or saddles. RPBE has no dispersion term, so can put a state that dispersion binds, as it does a large adsorbed molecule, far too high.", "search": "Paths were searched with the potential PET-MAD (PET-MAD-S 1.6, learned from r²SCAN without spin), with D3(BJ) added. From 2 choices of reacting atoms it relaxed 112 poses with the bonds half made, tried to climb from 17 of them to saddles, and drove the bonds from 10 other starts, and found 9 paths, repeats included. 2 of the lowest paths were then tried in DFT. The record gives one that runs downhill from the gas if there is one, and otherwise the lowest, preferring those without side reactions. Each saddle has a negative curvature in DFT, and was followed down on both sides. A lower path, or another reaction altogether, may exist. Any barrier between the gas and the path's start wasn't searched for in DFT.", "clusters": "A value “on a cluster” is the slab's in HSE06-D3(BJ), plus the named method's less HSE06-D3(BJ)'s on H15ClGe6Si, which is cut from each structure around the reacting atoms, with H on its 10 cut bonds. A gas is its own cluster. Those runs are our DFT code's, all-electron and scalar-relativistic, with the functionals in x2c-TZVPPall with added diffuse functions, and with no counterpoise correction. CCSD(T) is on restricted Hartree–Fock orbitals, with a frozen core and frozen natural orbitals, in x2c-TZVPPall, and MP2 adds the step to x2c-QZVPPall with diffuse functions, without extrapolating. Whatever the cluster leaves out, such as most of a molecule's binding by dispersion, stays the hybrid's. As a test of the cut, the change from r²SCAN+rVV10 to HSE06-D3(BJ) in the barrier differs by 0.01 eV between cluster and slab, or 3% of that value.", "zero_point_terms": "They are harmonic, from the vibrations of 13 atoms at and around the reacting bonds, with all the others held. Each is for r²SCAN+rVV10's own states, and needn't suit a method whose value is between others.", "warnings": "The optimiser's points go through the program's interface for dynamics, which can warn of a trajectory's energy whenever the search jumps to an unrelated structure. A real change of electronic state at a given structure shows against its single point, and is then listed as a doubt."}, "known_errors": ["This sort of step missed our check against measurements. Against 3 measured activation energies of hydrides' and HCl's sticking on Si(001) and Ge(001), with zero-point terms added and the lowest of our mechanisms for each, r²SCAN+rVV10 was off by 0.33 eV on average (98% of their mean size), and too low in each. On the same structures the error was 0.26 eV (77%) in HSE06-D3(BJ), 0.21 eV (62%) in rev-vdW-DF2, 0.19 eV (57%) in RPBE. An apparent activation energy of sticking is only a rough measure of the saddle's energy from the gas.", "In 94 random steps of this kind, a second search with two to four times the tries found a path more than 0.1 eV lower, or one with no barrier, in 6, where barriers averaged 1.0 eV. Six slower ones hadn't ended, and neither search can find a mechanism that wasn't among its routes.", "On our structures, mostly of non-metals, VASP's single points repeated 133 of r²SCAN+rVV10's barriers to 0.008 eV on average (1% of their mean size), and 159 reaction energies to 0.012 eV (1%). A finer k-mesh moved such values by under 0.01 eV on average (under 1%), and by 0.17 eV at most.", "Energies are electronic ones, extrapolated to no smearing, with no zero-point, thermal or entropy terms and no spin–orbit coupling. They hold for this slab and coverage, and the slab's size wasn't varied for this case."], "reacting_bonds": {"site_and_mechanism": "SiH₃ goes to a surface Ge atom and Cl to the other", "bonds_to_form": ["Si83–Ge8", "Cl84–Ge4"], "bonds_to_break": ["Si83–Cl84"]}, "outcome": "One saddle was found on the path.", "values": [{"quantity": "barrier", "definition": "The energy of the saddle less that of the path's start.", "eV": {"r²SCAN+rVV10": 0.46, "CCSD(T) on a cluster": 0.59, "HSE06-D3(BJ)": 0.5, "rev-vdW-DF2": 0.57, "RPBE": 0.61, "ωB97M-V on a cluster": 0.6}, "agreement": "The slab's 3 methods with dispersion span 0.11 eV, or 24% of r²SCAN+rVV10's value.", "zero_point_term_to_add_eV": {"r²SCAN+rVV10": -0.01}}, {"quantity": "saddle's energy from the gas", "definition": "The energy of the saddle less that of the reactants apart. It's negative where the saddle lies below the gas's level.", "eV": {"r²SCAN+rVV10": 0.09, "CCSD(T) on a cluster": 0.17, "HSE06-D3(BJ)": 0.01, "rev-vdW-DF2": 0.25, "RPBE": 0.82, "ωB97M-V on a cluster": 0.12}, "agreement": "The slab's 3 methods with dispersion agree on the sign, and span 0.24 eV. RPBE, without dispersion, has the same sign as r²SCAN+rVV10.", "zero_point_term_to_add_eV": {"r²SCAN+rVV10": 0.01}}, {"quantity": "reverse barrier", "definition": "The energy of the saddle less that of the path's end.", "eV": {"r²SCAN+rVV10": 1.69, "CCSD(T) on a cluster": 1.86, "HSE06-D3(BJ)": 1.78, "rev-vdW-DF2": 1.49, "RPBE": 1.43, "ωB97M-V on a cluster": 1.82}, "agreement": "The slab's 3 methods with dispersion span 0.29 eV, or 17% of r²SCAN+rVV10's value.", "zero_point_term_to_add_eV": {"r²SCAN+rVV10": -0.01}}, {"quantity": "largest rise", "definition": "Each method's own largest rise from one state to a later one, between the reactants and the products, among the states that it calculated. In r²SCAN+rVV10 it's from the path's start to the saddle.", "eV": {"r²SCAN+rVV10": 0.46, "CCSD(T) on a cluster": 0.59, "HSE06-D3(BJ)": 0.5, "rev-vdW-DF2": 0.57, "RPBE": 0.82, "ωB97M-V on a cluster": 0.6}, "agreement": "The slab's 3 methods with dispersion span 0.11 eV, or 24% of r²SCAN+rVV10's value.", "zero_point_term_to_add_eV": {"r²SCAN+rVV10": -0.01}}, {"quantity": "adsorption energy", "definition": "The energy of the path's start less that of the reactants apart. It's negative where the gas binds, before it reacts. Only places near the reacting sites were searched.", "eV": {"r²SCAN+rVV10": -0.37, "CCSD(T) on a cluster": -0.42, "HSE06-D3(BJ)": -0.49, "rev-vdW-DF2": -0.32, "RPBE": 0.2, "ωB97M-V on a cluster": -0.48}, "agreement": "The slab's 3 methods with dispersion agree on the sign, and span 0.17 eV, or 46% of r²SCAN+rVV10's value. RPBE, without dispersion, has the opposite sign to r²SCAN+rVV10.", "zero_point_term_to_add_eV": {"r²SCAN+rVV10": 0.02}}, {"quantity": "reaction energy", "definition": "The energy of the path's end less that of the reactants apart. It's negative where the step releases energy. The product is the minimum in which this path ends, and may not be the lowest.", "eV": {"r²SCAN+rVV10": -1.6, "CCSD(T) on a cluster": -1.69, "HSE06-D3(BJ)": -1.78, "rev-vdW-DF2": -1.24, "RPBE": -0.61, "ωB97M-V on a cluster": -1.7}, "agreement": "The slab's 3 methods with dispersion agree on the sign, and span 0.54 eV, or 34% of r²SCAN+rVV10's value. RPBE, without dispersion, has the same sign as r²SCAN+rVV10.", "zero_point_term_to_add_eV": {"r²SCAN+rVV10": 0.02}}], "rate_constants": {"about": "log₁₀ of rates in s⁻¹ over one saddle at one site, by harmonic transition-state theory. Each takes its method's energies, and r²SCAN+rVV10's quantum vibrations of the atoms that the zero-point terms cover, with those under 50 cm⁻¹ raised to that. The spread is that of the methods with dispersion. It isn't the whole error, since tunnelling, other paths, anharmonic motion and the other atoms' entropy are left out. None is given where a barrier is too low for the theory, or from a molecule that the method binds by under 3kT. They haven't been checked against measurements, and aren't rates of growth or etching.", "tables": [{"of": "From the gas over the saddle. It's for a free site and an ideal gas at 1 Torr, and holds while adsorbed molecules mostly desorb again. None is given where they would mostly fill the site.", "rates": [{"celsius": 300, "log10_per_second": {"r²SCAN+rVV10": 0.3, "CCSD(T) on a cluster": -0.4, "HSE06-D3(BJ)": 1.1, "rev-vdW-DF2": -1.1, "RPBE": -6.1, "ωB97M-V on a cluster": 0.1}, "spread_in_decades": 2.2}, {"celsius": 400, "log10_per_second": {"r²SCAN+rVV10": 0.5, "CCSD(T) on a cluster": -0.1, "HSE06-D3(BJ)": 1.2, "rev-vdW-DF2": -0.7, "RPBE": -4.9, "ωB97M-V on a cluster": 0.3}, "spread_in_decades": 1.9}, {"celsius": 500, "log10_per_second": {"r²SCAN+rVV10": 0.7, "CCSD(T) on a cluster": 0.2, "HSE06-D3(BJ)": 1.3, "rev-vdW-DF2": -0.3, "RPBE": -4.0, "ωB97M-V on a cluster": 0.6}, "spread_in_decades": 1.6}]}, {"of": "From the path's start over the saddle. The molecule can desorb instead, so this doesn't rank gases by how readily they react.", "rates": [{"celsius": 300, "log10_per_second": {"r²SCAN+rVV10": 7.6, "CCSD(T) on a cluster": 6.4, "HSE06-D3(BJ)": 7.3, "rev-vdW-DF2": 6.6, "RPBE": null, "ωB97M-V on a cluster": 6.4}, "spread_in_decades": 1.2}, {"celsius": 400, "log10_per_second": {"r²SCAN+rVV10": 8.2, "CCSD(T) on a cluster": 7.2, "HSE06-D3(BJ)": 7.9, "rev-vdW-DF2": 7.3, "RPBE": null, "ωB97M-V on a cluster": 7.2}, "spread_in_decades": 1.0}, {"celsius": 500, "log10_per_second": {"r²SCAN+rVV10": 8.6, "CCSD(T) on a cluster": 7.8, "HSE06-D3(BJ)": 8.4, "rev-vdW-DF2": 7.9, "RPBE": null, "ωB97M-V on a cluster": 7.7}, "spread_in_decades": 0.9}]}, {"of": "Backwards from the path's end over the saddle.", "rates": [{"celsius": 300, "log10_per_second": {"r²SCAN+rVV10": -2.2, "CCSD(T) on a cluster": -3.6, "HSE06-D3(BJ)": -3.0, "rev-vdW-DF2": -0.4, "RPBE": 0.1, "ωB97M-V on a cluster": -3.3}, "spread_in_decades": 3.2}, {"celsius": 400, "log10_per_second": {"r²SCAN+rVV10": 0.0, "CCSD(T) on a cluster": -1.2, "HSE06-D3(BJ)": -0.6, "rev-vdW-DF2": 1.5, "RPBE": 2.0, "ωB97M-V on a cluster": -0.9}, "spread_in_decades": 2.7}, {"celsius": 500, "log10_per_second": {"r²SCAN+rVV10": 1.7, "CCSD(T) on a cluster": 0.6, "HSE06-D3(BJ)": 1.1, "rev-vdW-DF2": 3.0, "RPBE": 3.4, "ωB97M-V on a cluster": 0.9}, "spread_in_decades": 2.4}]}]}, "states": {"about": "All of these are r²SCAN+rVV10's, unless a key names another method. An atom's number is its place in the cell, and a bonded neighbour is any atom within about 1.3 times the sum of the covalent radii, which at a saddle can be a mere contact. Energies count from the surface before the step, with any arriving gas far away. An imaginary wavenumber is from DFT's curvature along a direction that the optimiser's model gave, so its size is a lower limit. Stiff vibrations are the harmonic ones above 1300 cm⁻¹, of the atoms around the reacting bonds alone. Bader's charges are left out where their basins were doubtful, and on a slab with covalent bonds between like atoms, where their signs can mislead. Löwdin's are on another scale, and are too positive by the electrons that their orbitals miss, as their mean shows. A slab's gap and edges are those of the whole thin slab at its k-points, surface states and underside included, so they aren't the material's own. Those points omit Γ, so they can overstate even the slab's gap, and serve only to compare states. Where a molecule has no bound empty level, its LUMO is a state of its box. The dipole is the whole cell's, and is positive where its positive end is on top.", "in_order": [{"state": "the surface before the step", "is": "a minimum", "stiff_vibrations_per_cm": [2015, 2043], "bonded_neighbours_Å": {"Ge4": "Ge8 2.43, Ge7 2.43, Ge16 2.43", "Ge8": "Ge4 2.43, Ge5 2.50, Ge20 2.57"}, "loewdin_charges_e": {"Ge4": 0.18, "Ge8": -0.08, "mean of all atoms": 0.03}, "gap_eV": {"r²SCAN+rVV10": 0.98, "HSE06-D3(BJ)": 1.33}, "band_edges_from_the_vacuum_eV": {"r²SCAN+rVV10": {"highest_filled": -5.0, "lowest_empty": -4.02}, "HSE06-D3(BJ)": {"highest_filled": -5.14, "lowest_empty": -3.81}}, "dipole_e_Å": -0.06}, {"state": "the arriving gas", "is": "a molecule of SiH₃Cl", "lengths_Å": {"Si83–Cl84": 2.05}, "stiff_vibrations_per_cm": [2246, 2255, 2256], "bonded_neighbours_Å": {"Si83": "H86 1.48, H85 1.48, H87 1.48, Cl84 2.05", "Cl84": "Si83 2.05"}, "loewdin_charges_e": {"Si83": 0.8, "Cl84": -0.26, "mean of all atoms": 0.06}, "homo_lumo_gap_eV": {"r²SCAN+rVV10": 7.31, "HSE06-D3(BJ)": 7.88}}, {"state": "the path's start", "is": "a minimum", "energy_eV": -0.37, "lengths_Å": {"Si83–Ge8": 3.78, "Cl84–Ge4": 2.96, "Si83–Cl84": 2.08}, "stiff_vibrations_per_cm": [2002, 2033, 2248, 2266, 2278], "bonded_neighbours_Å": {"Ge4": "Ge7 2.44, Ge16 2.44, Ge8 2.45", "Ge8": "Ge4 2.45, Ge5 2.50, Ge20 2.54", "Si83": "H87 1.47, H85 1.47, H86 1.48, Cl84 2.08", "Cl84": "Si83 2.08"}, "loewdin_charges_e": {"Ge4": 0.2, "Ge8": -0.14, "Si83": 0.77, "Cl84": -0.19, "mean of all atoms": 0.03}, "gap_eV": {"r²SCAN+rVV10": 1.25, "HSE06-D3(BJ)": 1.6}, "dipole_e_Å": 0.28}, {"state": "the saddle", "is": "a saddle", "energy_eV": 0.09, "lengths_Å": {"Si83–Ge8": 2.8, "Cl84–Ge4": 2.44, "Si83–Cl84": 2.33}, "angles_deg": {"Cl84–Si83–Ge8": 78, "Si83–Cl84–Ge4": 99}, "imaginary_wavenumber_per_cm": 193, "stiff_vibrations_per_cm": [2017, 2044, 2158, 2186, 2236], "bonded_neighbours_Å": {"Ge4": "Ge8 2.42, Ge16 2.43, Ge7 2.43, Cl84 2.44", "Ge8": "Ge4 2.42, Ge5 2.46, Ge20 2.47, Si83 2.80", "Si83": "H85 1.48, H87 1.48, H86 1.49, Cl84 2.33, Ge8 2.80", "Cl84": "Si83 2.33, Ge4 2.44"}, "loewdin_charges_e": {"Ge4": 0.23, "Ge8": -0.13, "Si83": 0.64, "Cl84": -0.15, "mean of all atoms": 0.03}, "gap_eV": {"r²SCAN+rVV10": 1.83, "HSE06-D3(BJ)": 2.21}, "dipole_e_Å": -0.03}, {"state": "the path's end", "is": "a minimum", "energy_eV": -1.6, "lengths_Å": {"Si83–Ge8": 2.39, "Cl84–Ge4": 2.21, "Si83–Cl84": 4.0}, "stiff_vibrations_per_cm": [2048, 2053, 2208, 2221, 2231], "bonded_neighbours_Å": {"Ge4": "Cl84 2.21, Ge16 2.43, Ge8 2.44, Ge7 2.44", "Ge8": "Si83 2.39, Ge5 2.44, Ge4 2.44, Ge20 2.45", "Si83": "H87 1.48, H85 1.48, H86 1.49, Ge8 2.39", "Cl84": "Ge4 2.21"}, "loewdin_charges_e": {"Ge4": 0.31, "Ge8": -0.04, "Si83": 0.44, "Cl84": -0.29, "mean of all atoms": 0.03}, "gap_eV": {"r²SCAN+rVV10": 2.1, "HSE06-D3(BJ)": 2.46}, "dipole_e_Å": -0.15}]}, "structures": {"about": "Positions in Å of the reacting groups and the atoms that hold them, with the vacuum along +z. The slab is periodic in its plane, so two bonded atoms may be printed a cell apart. The minima and saddles are r²SCAN+rVV10's.", "the path's start": "Ge4 2.21 4.60 14.87; Ge5 5.92 4.33 15.20; Ge7 0.03 5.66 15.14; Ge8 4.09 5.97 15.62; Ge16 2.03 2.81 13.22; Ge20 3.96 7.00 13.31; Si83 2.61 4.32 18.69; Cl84 1.81 2.97 17.32; H85 1.99 5.64 18.44; H86 2.24 3.80 20.02; H87 4.07 4.34 18.51", "the saddle": "Ge4 2.09 4.47 14.90; Ge5 5.92 4.30 15.17; Ge7 -0.03 5.65 15.15; Ge8 4.01 5.84 15.40; Ge16 2.00 2.73 13.20; Ge20 4.02 7.09 13.27; Si83 3.36 5.57 18.11; Cl84 2.38 3.67 17.19; H85 2.50 6.77 18.01; H86 2.98 4.91 19.40; H87 4.82 5.79 18.28", "the path's end": "Ge4 2.01 4.31 15.10; Ge5 5.99 4.25 15.19; Ge7 -0.02 5.66 15.18; Ge8 4.02 5.68 15.24; Ge16 2.00 2.79 13.20; Ge20 4.00 7.10 13.25; Si83 3.80 6.64 17.42; Cl84 2.01 3.09 16.95; H85 2.36 6.69 17.78; H86 4.51 5.73 18.36; H87 4.38 7.99 17.54"}, "run_times": ["relaxations with the learned potential PET-MAD and D3(BJ) (82 atoms): 18 s on 8 vCPUs (Intel Xeon).", "search for the step's paths with the learned potential PET-MAD and D3(BJ) (87 atoms): 1,562 s on 16 vCPUs (Intel Xeon).", "r²SCAN+rVV10 relaxation in our DFT code, with the learned potential PET-MAD choosing the steps, 4 runs (82 to 87 atoms): 131 to 396 s each on 16 vCPUs (AMD EPYC, Intel Xeon).", "r²SCAN+rVV10 single point in our DFT code, with a search for lower electronic states, 7 runs (82 to 87 atoms): 118 to 331 s each on 16 vCPUs (AMD EPYC, Intel Xeon, Intel Xeon 6975P-C).", "r²SCAN+rVV10 relaxation of a molecule in our DFT code, with the learned potential PET-MAD choosing the steps (5 atoms): 15 s on 8 vCPUs (AMD EPYC).", "r²SCAN+rVV10 single point of a molecule in our DFT code, with a search for lower electronic states (5 atoms): 17 s on 8 vCPUs (AMD EPYC).", "r²SCAN+rVV10 search for saddles and their ends in our DFT code, with the learned potential PET-MAD choosing the steps (87 atoms): 2,856 s on 16 vCPUs (Intel Xeon).", "rev-vdW-DF2 single point of a molecule in our DFT code, with a search for lower electronic states (5 atoms): 19 s on 8 vCPUs (AMD EPYC).", "RPBE single point of a molecule in our DFT code, with a search for lower electronic states (5 atoms): 10 s on 8 vCPUs (AMD EPYC).", "HSE06-D3(BJ) single point of a molecule in our DFT code, with a search for lower electronic states (5 atoms): 18 s on 8 vCPUs (AMD EPYC).", "rev-vdW-DF2 single point in our DFT code, with a search for lower electronic states (82 atoms): 182 s on 16 vCPUs (AMD EPYC).", "RPBE single point in our DFT code, with a search for lower electronic states (82 atoms): 160 s on 16 vCPUs (Intel Xeon).", "HSE06-D3(BJ) single point in our DFT code, with a search for lower electronic states (82 atoms): 23 s on one H200.", "rev-vdW-DF2 single points on 3 structures in our DFT code, with a search for lower electronic states (87 atoms): 278 s on 16 vCPUs (AMD EPYC).", "RPBE single points on 3 structures in our DFT code, with a search for lower electronic states (87 atoms): 347 s on 16 vCPUs (Intel Xeon).", "HSE06-D3(BJ) single points on 3 structures in our DFT code, with a search for lower electronic states (87 atoms): 71 s on one H100.", "r²SCAN+rVV10 force constants by finite differences in our DFT code, 4 runs (82 to 87 atoms): 974 to 1,470 s each on 16 vCPUs (AMD EPYC).", "r²SCAN+rVV10 force constants by finite differences in our DFT code (5 atoms): 81 s on 8 vCPUs (AMD EPYC).", "single points of a molecule or a capped cluster in HSE06-D3(BJ), ωB97M-V, r²SCAN+rVV10, in a triple-zeta basis, in our DFT code, 5 runs (5 to 23 atoms): 8 to 45 s each on 8 vCPUs (AMD EPYC).", "CCSD(T) of a molecule or a capped cluster in a triple-zeta basis, with MP2 in a quadruple-zeta one, in our DFT code, 4 runs (18 to 23 atoms): 76 to 570 s each on 32 vCPUs (AMD EPYC, Intel Xeon).", "CCSD(T) of a molecule or a capped cluster in a triple-zeta basis, with MP2 in a quadruple-zeta one, in our DFT code (5 atoms): 10 s on 8 vCPUs (AMD EPYC)."]}